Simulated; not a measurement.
{"material": "amorphous SiO₂/largely crystalline HfO₂ with an oxide layer of 75% Ta and 25% Ba", "family": "dipole layers between amorphous silica and largely crystalline hafnia", "design": {"dopant": "Ta", "codopant": "Ba", "share": 25}, "added_cations_1e14_per_cm2": {"Ba": 1.81, "Ta": 5.44}, "method": "Learned potentials made this structure. NEP89 quenched the two films, and PET-MAD relaxed them, and then, with every mass set to 25 u, melted the middle of the stack at 5000 K, held it at 3200 K for 4.5 ps, cooled it to 1400 K in 9 ps and then to 100 K, and relaxed it. r²SCAN at 500 eV (PAW, Γ point, dipole correction) then relaxed it for up to 12 steps, towards 0.12 eV/Å. Atoms tagged 0 stayed where the potentials put them, and those tagged 2 moved as one body. The undoped stacks' and crystalline oxides' values were calculated beforehand in the DFT code, with the same PAW files. A threshold shift is the vacuum step of a blank, which is the same stack with a layer of HfO₂, less this stack's.", "check_against_measurements": "This method missed its check: for six elements, differences between mean shifts were 0.32 V off, where 0.25 was allowed and predicting no change gives 0.44. That supports a large change's direction, and not its size. The other quantities are unchecked. No measured shift was compared for Ba.", "limits": "There is no silicon channel, gate metal or fixed charge, and the layer was put at the interface by hand. The potentials have no explicit long-range electrostatics. PET-MAD's energies favour large dipoles more than r²SCAN's do, so it probably exaggerates differences between layers. The slab's free faces can set its gap. The melt's height is fixed by an assumed volume for each oxide, which the added thickness mostly repeats.", "note": "This is one small glass. Its step scatters from glass to glass by 0.6 to 1.2 V, depending on the layer, so only the mean of many is a prediction. A state's shares are as the DFT code divides it among the atoms, and another division would give other shares.", "zero_of_the_shifts": "The blank only adds HfO₂ to HfO₂, which should shift nothing, yet its vacuum step lies 0.26 ± 0.05 V from that of the stack with no layer, for an unknown cause. So the zero of these shifts is unsure by about that much, and those from the blank were mostly more negative than the measured ones.", "threshold_shift_of_all_cells_V": {"mean": -0.51, "standard_error": 0.082, "cells": 127, "mean_from_the_stack_with_no_layer": -0.246}, "r2SCAN": {"vacuum_step_hafnia_less_silica_eV": -1.796, "slab_gap_eV": 3.123, "highest_filled_state_shares": {"O": 0.94, "Si": 0.05, "Hf": 0.0, "Ta": 0.0, "Ba": 0.01}, "lowest_empty_state_shares": {"O": 0.34, "Si": 0.0, "Hf": 0.08, "Ta": 0.58, "Ba": 0.0}, "threshold_shift_V": 0.846, "largest_force_left_eV_per_angstrom": 0.089, "dopants": {"Ba": {"effective_coordination_number": 4.41, "oxygen_bond_angstrom": 2.669, "share_of_its_oxygens_on_Si": 0.82, "share_of_its_oxygens_on_Hf": 0.09}, "Ta": {"effective_coordination_number": 5.05, "oxygen_bond_angstrom": 1.937, "share_of_its_oxygens_on_Si": 0.12, "share_of_its_oxygens_on_Hf": 0.62}}, "Si_O_Si_bridges": 45, "oxygens_on_one_Si": 6, "O_O_bonds": 0}, "structure_from_the_learned_potentials": {"cell_angstrom": [10.5, 10.5, 30.0], "elements": "O O O O Si O O Si O O O Si O O Si O O Si O O O O O O O O O O Si O Si O Si O O Si O Si O O O O Si O Si O O Si O O Si Si Si O O Si O O O O O Si Si O Si Si O Si Si Si O O O O O O O O O O Hf Hf Hf Hf Hf O Hf O O Hf Hf O O O O O O O O Hf O O O Hf Hf O Hf O O Hf Hf O Hf O O Hf O O O O O O Hf O O Hf Hf Hf O O Hf Hf Hf O Hf O O O O O O O O O Ta O O O Ta Ta O O O O O O Ba O O O O Ta Ta Ba O O O Ta O", "tags": "0100001010110000100011001011011001110111011010101010100011111110001101102121212122212111221212222211221212211112222121111221121121112222111112211111111111111111111111111", "positions_angstrom": [[1.927, 1.31, 7.838], [8.687, 8.22, 12.522], [3.949, 4.829, 6.067], [0.362, 1.265, 5.717], [1.901, 1.433, 6.205], [4.692, 8.739, 5.583], [6.731, 6.512, 12.311], [2.369, 4.428, 6.197], [1.322, 1.422, 12.845], [0.579, 6.617, 7.64], [1.132, 3.877, 11.916], [5.536, 5.447, 12.084], [9.398, 4.539, 7.418], [5.057, 4.369, 8.267], [8.849, 8.543, 6.262], [2.846, 0.21, 5.69], [1.087, 9.315, 12.15], [0.757, 1.27, 8.954], [10.086, 7.746, 5.541], [2.122, 8.178, 6.062], [9.488, 0.232, 12.586], [9.216, 5.642, 12.677], [7.41, 8.107, 5.63], [7.438, 3.297, 8.643], [5.533, 2.278, 10.053], [5.612, 6.641, 6.876], [5.075, 7.908, 9.7], [2.666, 8.198, 10.504], [5.364, 5.053, 6.836], [9.092, 3.213, 11.265], [4.505, 1.29, 10.808], [6.166, 9.104, 7.701], [8.04, 3.655, 7.166], [3.18, 2.182, 11.161], [0.063, 5.011, 9.744], [9.141, 8.143, 9.459], [9.86, 1.13, 8.15], [0.557, 0.024, 13.092], [4.908, 0.837, 12.349], [0.719, 2.553, 9.848], [2.357, 2.89, 5.643], [8.668, 9.542, 10.203], [8.325, 6.716, 11.944], [6.804, 4.389, 6.355], [2.184, 2.709, 12.372], [1.598, 4.3, 7.652], [4.655, 8.735, 12.165], [5.981, 8.136, 6.393], [7.034, 10.226, 12.052], [1.528, 5.65, 5.442], [5.595, 9.89, 12.734], [9.491, 1.085, 6.562], [6.035, 3.681, 9.413], [8.904, 10.156, 6.111], [3.611, 9.394, 7.889], [0.962, 7.053, 6.123], [2.818, 3.434, 13.681], [0.214, 8.078, 9.851], [8.415, 6.928, 10.278], [1.195, 10.48, 9.849], [6.096, 4.556, 10.797], [8.527, 9.652, 11.825], [4.12, 7.749, 11.009], [8.875, 8.168, 7.836], [4.966, 9.235, 8.78], [0.256, 5.11, 8.156], [4.199, 6.239, 11.576], [10.479, 3.7, 10.733], [3.306, 9.262, 6.289], [1.291, 9.035, 10.564], [4.687, 10.467, 9.86], [8.444, 2.309, 6.342], [2.583, 6.634, 24.496], [2.616, 0.215, 20.892], [2.579, 1.384, 24.499], [4.464, 0.363, 18.987], [6.08, 9.074, 24.555], [4.538, 2.206, 15.344], [4.328, 1.424, 22.545], [0.758, 10.132, 14.63], [9.581, 5.263, 23.024], [4.331, 2.677, 24.129], [0.832, 7.926, 24.126], [9.692, 4.289, 18.9], [7.83, 7.927, 24.126], [9.654, 0.336, 20.917], [0.819, 6.616, 20.399], [6.273, 2.82, 20.004], [7.83, 1.427, 22.544], [0.831, 2.676, 24.127], [0.8, 1.442, 20.252], [2.581, 9.074, 24.558], [7.913, 10.435, 15.762], [0.832, 4.148, 22.738], [0.827, 1.425, 22.543], [2.581, 3.825, 24.556], [9.58, 6.631, 24.497], [7.828, 6.676, 22.542], [5.934, 5.712, 20.857], [2.868, 9.517, 19.216], [6.079, 6.633, 24.496], [9.581, 3.822, 24.55], [2.303, 7.953, 20.314], [2.583, 0.013, 23.03], [6.34, 9.584, 19.092], [6.08, 1.384, 24.499], [6.081, 5.263, 23.026], [7.092, 8.321, 20.378], [9.601, 5.434, 20.881], [7.8, 6.557, 20.42], [4.508, 1.788, 20.42], [7.83, 9.399, 22.739], [6.081, 0.013, 23.029], [9.581, 9.071, 24.55], [6.081, 3.825, 24.553], [7.981, 1.508, 20.433], [4.329, 6.674, 22.54], [0.74, 2.854, 18.603], [4.632, 8.242, 19.255], [4.381, 2.765, 18.297], [7.652, 5.272, 18.843], [4.33, 4.147, 22.739], [4.33, 7.925, 24.126], [8.159, 7.574, 15.562], [8.652, 2.688, 15.047], [7.831, 2.677, 24.127], [0.994, 10.19, 16.599], [6.379, 3.759, 18.08], [4.331, 9.397, 22.74], [2.575, 5.481, 20.928], [2.478, 3.873, 18.521], [4.18, 6.644, 20.415], [9.582, 0.012, 23.027], [0.835, 9.399, 22.74], [2.581, 5.262, 23.026], [7.83, 4.149, 22.738], [6.113, 0.33, 20.906], [3.212, 6.005, 15.434], [6.463, 2.046, 16.97], [7.76, 0.496, 18.76], [2.873, 0.496, 16.762], [9.581, 1.38, 24.499], [0.83, 6.674, 22.542], [3.824, 5.709, 18.516], [9.129, 7.343, 17.319], [7.459, 8.397, 17.761], [10.487, 8.458, 16.872], [9.512, 2.822, 20.355], [4.598, 1.212, 16.968], [3.804, 6.901, 16.932], [1.148, 10.478, 18.786], [5.862, 9.515, 14.267], [2.668, 8.334, 17.352], [8.396, 3.106, 17.876], [5.381, 4.582, 16.465], [5.239, 4.576, 13.431], [0.025, 4.684, 14.479], [2.662, 3.78, 16.514], [5.368, 7.569, 16.284], [1.031, 5.352, 18.877], [5.598, 10.07, 16.994], [6.819, 8.871, 15.831], [4.023, 4.061, 15.136], [7.392, 2.576, 12.762], [9.581, 7.324, 19.278], [10.184, 1.111, 16.811], [2.681, 2.693, 20.243], [8.414, 1.633, 16.507], [9.648, 5.573, 17.024]]}, "structure_after_r2SCAN": {"cell_angstrom": [10.5, 10.5, 30.0], "elements": "O O O O Si O O Si O O O Si O O Si O O Si O O O O O O O O O O Si O Si O Si O O Si O Si O O O O Si O Si O O Si O O Si Si Si O O Si O O O O O Si Si O Si Si O Si Si Si O O O O O O O O O O Hf Hf Hf Hf Hf O Hf O O Hf Hf O O O O O O O O Hf O O O Hf Hf O Hf O O Hf Hf O Hf O O Hf O O O O O O Hf O O Hf Hf Hf O O Hf Hf Hf O Hf O O O O O O O O O Ta O O O Ta Ta O O O O O O Ba O O O O Ta Ta Ba O O O Ta O", "tags": "0100001010110000100011001011011001110111011010101010100011111110001101102121212122212111221212222211221212211112222121111221121121112222111112211111111111111111111111111", "positions_angstrom": [[1.927, 1.31, 7.838], [8.643, 8.34, 12.457], [3.949, 4.829, 6.067], [0.362, 1.265, 5.717], [1.901, 1.433, 6.205], [4.692, 8.739, 5.583], [6.74, 6.616, 12.287], [2.369, 4.428, 6.197], [1.339, 1.473, 12.644], [0.579, 6.617, 7.64], [1.183, 3.945, 11.82], [5.606, 5.517, 11.981], [9.398, 4.539, 7.418], [5.057, 4.369, 8.267], [8.849, 8.543, 6.262], [2.846, 0.21, 5.69], [1.06, 9.317, 12.086], [0.757, 1.27, 8.954], [10.086, 7.746, 5.541], [2.122, 8.178, 6.062], [9.482, 0.317, 12.48], [9.271, 5.77, 12.591], [7.41, 8.107, 5.63], [7.438, 3.297, 8.643], [5.59, 2.336, 10.09], [5.612, 6.641, 6.876], [5.079, 7.912, 9.69], [2.655, 8.177, 10.464], [5.364, 5.053, 6.836], [9.105, 3.268, 11.32], [4.517, 1.335, 10.733], [6.166, 9.104, 7.701], [8.04, 3.655, 7.166], [3.184, 2.229, 10.984], [0.036, 5.036, 9.734], [9.139, 8.176, 9.432], [9.86, 1.13, 8.15], [0.559, 0.098, 12.939], [4.851, 0.88, 12.283], [0.67, 2.557, 9.839], [2.357, 2.89, 5.643], [8.709, 9.611, 10.114], [8.33, 6.815, 11.901], [6.804, 4.389, 6.355], [2.226, 2.749, 12.215], [1.598, 4.3, 7.652], [4.63, 8.776, 12.11], [5.981, 8.136, 6.393], [6.999, 10.314, 11.865], [1.528, 5.65, 5.442], [5.588, 9.953, 12.598], [9.491, 1.085, 6.562], [6.061, 3.718, 9.397], [8.904, 10.156, 6.111], [3.611, 9.394, 7.889], [0.962, 7.053, 6.123], [2.918, 3.446, 13.504], [0.206, 8.06, 9.821], [8.368, 6.998, 10.241], [1.204, 10.472, 9.82], [6.19, 4.666, 10.709], [8.51, 9.752, 11.716], [4.107, 7.755, 10.98], [8.875, 8.168, 7.836], [4.966, 9.235, 8.78], [0.256, 5.11, 8.156], [4.215, 6.251, 11.549], [10.466, 3.731, 10.714], [3.306, 9.262, 6.289], [1.284, 9.019, 10.512], [4.728, 10.508, 9.806], [8.444, 2.309, 6.342], [2.874, 6.736, 24.124], [2.932, 0.307, 20.543], [2.87, 1.487, 24.127], [4.756, 0.452, 18.676], [6.372, 9.176, 24.182], [4.747, 2.247, 15.049], [4.619, 1.526, 22.172], [0.842, 10.246, 14.466], [9.873, 5.365, 22.652], [4.622, 2.779, 23.756], [1.123, 8.028, 23.754], [9.968, 4.364, 18.587], [8.121, 8.029, 23.754], [9.916, 0.414, 20.548], [1.08, 6.745, 20.028], [6.549, 2.924, 19.692], [8.121, 1.529, 22.172], [1.122, 2.778, 23.755], [1.069, 1.527, 19.917], [2.873, 9.176, 24.186], [8.14, 10.475, 15.438], [1.124, 4.25, 22.366], [1.118, 1.527, 22.17], [2.873, 3.928, 24.184], [9.871, 6.733, 24.124], [8.119, 6.778, 22.169], [6.209, 5.784, 20.487], [3.162, 9.614, 18.875], [6.37, 6.735, 24.124], [9.872, 3.924, 24.177], [2.597, 8.044, 19.969], [2.875, 0.115, 22.657], [6.6, 9.673, 18.768], [6.372, 1.486, 24.127], [6.372, 5.365, 22.653], [7.298, 8.39, 20.063], [9.878, 5.522, 20.513], [8.066, 6.654, 20.057], [4.783, 1.886, 20.082], [8.122, 9.502, 22.366], [6.372, 0.115, 22.656], [9.873, 9.173, 24.178], [6.373, 3.927, 24.181], [8.266, 1.624, 20.057], [4.62, 6.776, 22.167], [1.018, 2.951, 18.308], [4.895, 8.331, 18.866], [4.63, 2.845, 18.014], [7.91, 5.408, 18.449], [4.622, 4.249, 22.367], [4.622, 8.027, 23.754], [8.363, 7.575, 15.27], [8.921, 2.711, 14.902], [8.123, 2.779, 23.755], [1.235, 10.195, 16.377], [6.628, 3.843, 17.765], [4.622, 9.5, 22.368], [2.862, 5.57, 20.549], [2.746, 3.99, 18.286], [4.464, 6.745, 20.051], [9.874, 0.114, 22.654], [1.126, 9.501, 22.368], [2.873, 5.364, 22.654], [8.122, 4.251, 22.365], [6.42, 0.429, 20.545], [3.404, 6.064, 15.135], [6.69, 2.12, 16.677], [8.032, 0.577, 18.384], [3.117, 0.535, 16.533], [9.872, 1.482, 24.127], [1.121, 6.776, 22.17], [4.085, 5.805, 18.187], [9.346, 7.358, 16.986], [7.712, 8.469, 17.45], [10.719, 8.448, 16.544], [9.819, 2.908, 20.075], [4.844, 1.277, 16.677], [4.013, 6.983, 16.608], [1.401, 10.517, 18.518], [5.952, 9.602, 14.108], [2.864, 8.419, 17.018], [8.626, 3.127, 17.687], [5.59, 4.619, 16.167], [5.354, 4.573, 13.276], [0.205, 4.743, 14.27], [2.85, 3.846, 16.288], [5.598, 7.601, 15.983], [1.29, 5.464, 18.539], [5.845, 10.126, 16.71], [7.046, 8.913, 15.542], [4.182, 4.1, 14.9], [7.39, 2.584, 12.779], [9.834, 7.433, 18.954], [10.401, 1.086, 16.682], [2.949, 2.781, 19.961], [8.658, 1.609, 16.325], [9.91, 5.588, 16.731]]}, "run_times": ["melt and quench of 2 cells with the learned potential PET-MAD, 64 runs (169 atoms): 2,035 to 5,130 s each on 4 vCPUs (AMD EPYC, Intel Xeon).", "r²SCAN relaxation, 128 runs (169 atoms): 124 to 1,449 s each on 16 vCPUs (AMD EPYC, Intel Xeon).", "HSE06 single point, 4 runs (169 atoms): 440 to 736 s each on 16 vCPUs (AMD EPYC, Intel Xeon)."]}